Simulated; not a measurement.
{"material": "Sc5Si3", "space_group": "P6_3/mcm (193)", "method": "Plane-wave PAW DFT in our DFT code, on a perfect, fully ordered crystal, which may really be disordered, or stable only at another pressure or temperature. The main method, r²SCAN, relaxed it at 0 K within its space group, and searched its primitive cell for a lower electronic or magnetic state. Its Fermi surface is in r²SCAN, PBEsol, LAK (the meta-GGA of Lebeda, Aschebrock and Kümmel) and HSE06, all from that structure and any moments, with no further search. Spin–orbit coupling is left out unless it's named. The interpolated bands were cut into sheets at a row of energies, for a thermal mean at 295 K, and Chambers's formula was summed over the electrons' semiclassical orbits on them, without magnetic breakdown. Except in any section on phonons, the scattering isn't calculated. Every state is assumed to have either the same mean free path λ or the same relaxation time, whose size then cancels from the weak-field Hall coefficient. In r²SCAN, PBEsol, LAK and HSE06 the sheets are the program's coarser ones, since the run with the usual ones failed. The Hall tensors for assumed scattering in r²SCAN, PBEsol, LAK and HSE06, at 295 K, and any bands' parts of them, come instead from further runs, in which our own code summed the weak-field limit of Chambers's formula over the sheets' triangles, with no orbits. Those sheets were cut at the usual accuracy, though in HSE06 without the program's optional refinement.", "definitions": "The Hall tensor R is that of E = (R B) × J, and is negative for electrons. Its mean is a third of its trace. The Hall density is 1/|eR|, from that mean, and counts the carriers only for a single round pocket. ρλ is the resistivity times an equal path, and its mean is that of the mean conductivity. The Hall mobility is the size of the mean R over the mean resistivity, so in an anisotropic metal it mixes directions. It's left out where the anisotropy is extreme, or puts it above the mobility for every choice of axes. The ballistic conductance is per area of the named plane. x lies along a, y in the plane of a and b, and z at right angles to both.", "tests": "Our tests, as shares of a Hall tensor's largest component (or of 0.5e-10 m³/C, if that is more), for assumed scattering: in the main method, finer meshes and sheets moved about 4,000 metals' tensors at 0 K by a median 0.3%, about one in 100 by over 10%, and the worst by 56%. Our own sum over the triangles stands in for the orbits where the usual sheets failed, where ρλ differs over tenfold between directions, or where the tensors at 0 and 295 K lie very far apart. In PBEsol, VASP with BoltzTraP2 repeated 131 cells of up to 8 atoms within a median 2.5% for equal paths and 5% for equal times, though a tenth were over about 20% off, and the worst 73%. The finer settings moved the mean transverse magnetoresistance at 100 T nm by a median 0.3% of itself and up to 20%, where it's over 0.001%. HSE06's k-mesh is twice as coarse as the others', and neither it nor the phonons' meshes were tested.", "lab_check": "Our Hall coefficients missed their lab check, which was fixed beforehand for equal paths. In 15 nonmagnetic compounds at room temperature, two of them silicides and none an aluminide, the main method's differed from the measured ones by a median 59%, with one sign wrong, and 5 of 14 elements' signs were wrong too. For equal times the compounds' differed by 57%, with no sign wrong. With the phonons' own scattering they differed by 39%, with no sign wrong, in the 14 that gave a value. Most of the measurements are of films or were read off figures, and three doubtful ones were left out. Other studies of three of our worst misses, which we looked for only afterwards, differ from those used by up to tenfold and lie nearer to ours, so these figures may overstate our errors up to twofold.", "series": ["Crystals in P6_3/mcm with 6 Si and 4+6 X in the primitive cell: Hall coefficients", "Crystals in P6_3/mcm with 4+6 Sc and 6 X in the primitive cell: Hall coefficients"], "doubts": ["Some of these results are doubtful; see the notes after them."], "with_the_phonons'_scattering": "Its phonons weren't calculated, so its stability is unchecked too.", "Hall_coefficient_at_295_K_for_assumed_scattering_1e-10_m3_C": {"r²SCAN": {"equal_mean_free_paths": {"field along a": -3.29, "field along c": -11.2, "mean": -5.94}, "equal_relaxation_times": {"field along a": -7.63, "field along c": -8.18, "mean": -7.81}}, "PBEsol": {"equal_mean_free_paths": {"field along a": -3.78, "field along c": -8.63, "mean": -5.4}, "equal_relaxation_times": {"field along a": -11.6, "field along c": -9.5, "mean": -10.9}}, "LAK": {"equal_mean_free_paths": {"field along a": -3.14, "field along c": -12.8, "mean": -6.37}, "equal_relaxation_times": {"field along a": -6.63, "field along c": -7.38, "mean": -6.88}}, "HSE06": {"equal_mean_free_paths": {"field along a": -3.67, "field along c": -11.9, "mean": -6.42}, "equal_relaxation_times": {"field along a": -3.61, "field along c": -4.84, "mean": -4.02}}}, "its_mean_for_equal_paths": {"sign": "All 4 methods with a value have it negative, though they share that assumption.", "range_across_methods_1e-10_m3_C": 1.02, "as_percent_of_their_mean_size": 17.0}, "from_that_mean": {"r²SCAN": {"sign": "as of electrons", "Hall_density_1e22_per_cm3": 1.05, "Hall_density_per_atom": 0.206, "Hall_mobility_for_each_nm_of_path_cm2_V_s": 1.88}, "PBEsol": {"sign": "as of electrons", "Hall_density_1e22_per_cm3": 1.16, "Hall_density_per_atom": 0.227, "Hall_mobility_for_each_nm_of_path_cm2_V_s": 1.81}, "LAK": {"sign": "as of electrons", "Hall_density_1e22_per_cm3": 0.98, "Hall_density_per_atom": 0.193, "Hall_mobility_for_each_nm_of_path_cm2_V_s": 1.97}, "HSE06": {"sign": "as of electrons", "Hall_density_1e22_per_cm3": 0.972, "Hall_density_per_atom": 0.191, "Hall_mobility_for_each_nm_of_path_cm2_V_s": 1.94}}, "by_band_in_r²SCAN_for_equal_paths": {"about": "The bands near the Fermi level, upwards in energy, but for those with next to no part. Two that a screw axis sticks together on a face of the zone count as one.", "bands": [{"percent_of_the_conductivity": 0.2, "part_of_the_mean_Hall_coefficient_1e-10_m3_C": 0.152}, {"percent_of_the_conductivity": 86.5, "part_of_the_mean_Hall_coefficient_1e-10_m3_C": -2.7}, {"percent_of_the_conductivity": 13.3, "part_of_the_mean_Hall_coefficient_1e-10_m3_C": -3.4}]}, "magnetoresistance": {"about": "The rise of the resistivity in a field, in % and to no finer than 0.001, for equal paths. It depends only on the field times the path. A mean is over fields and currents along x, y and z. These values have no lab check.", "transverse_mean": {"r²SCAN": {"100 T nm": 2.4, "1000 T nm": 49.0}, "PBEsol": {"100 T nm": 2.9, "1000 T nm": 54.0}, "LAK": {"100 T nm": 2.6, "1000 T nm": 47.0}, "HSE06": {"100 T nm": 2.1, "1000 T nm": 46.0}}, "longitudinal_mean": {"r²SCAN": {"100 T nm": 0.81, "1000 T nm": 14.0}, "PBEsol": {"100 T nm": 1.2, "1000 T nm": 17.0}, "LAK": {"100 T nm": 1.0, "1000 T nm": 14.0}, "HSE06": {"100 T nm": 0.6, "1000 T nm": 12.0}}, "in_r²SCAN_at_100_T_nm": {"field along x": {"current along x": 1.1, "current along y": 2.4, "current along z": 2.4}, "field along y": {"current along x": 2.4, "current along y": 1.0, "current along z": 2.4}, "field along z": {"current along x": 2.4, "current along y": 2.4, "current along z": 0.36}}}, "Fermi_surface": {"r²SCAN": {"rho_lambda_1e-16_ohm_m2": {"along a": 32.6, "along c": 29.8, "mean": 31.6}, "mean_speed_1e5_m_s": 2.2, "ballistic_conductance_1e15_S_m2": {"(0001)": 0.24, "(10-10)": 0.228, "(11-20)": 0.225, "(10-11)": 0.244}}, "PBEsol": {"rho_lambda_1e-16_ohm_m2": {"along a": 29.5, "along c": 30.3, "mean": 29.8}, "mean_speed_1e5_m_s": 2.06, "ballistic_conductance_1e15_S_m2": {"(0001)": 0.243, "(10-10)": 0.249, "(11-20)": 0.247, "(10-11)": 0.254}}, "LAK": {"rho_lambda_1e-16_ohm_m2": {"along a": 33.6, "along c": 29.9, "mean": 32.2}, "mean_speed_1e5_m_s": 2.27, "ballistic_conductance_1e15_S_m2": {"(0001)": 0.237, "(10-10)": 0.222, "(11-20)": 0.219, "(10-11)": 0.24}}, "HSE06": {"rho_lambda_1e-16_ohm_m2": {"along a": 35.7, "along c": 28.9, "mean": 33.1}, "mean_speed_1e5_m_s": 2.69, "ballistic_conductance_1e15_S_m2": {"(0001)": 0.239, "(10-10)": 0.21, "(11-20)": 0.207, "(10-11)": 0.237}}}, "at_0_K": {"Hall_coefficient_1e-10_m3_C": {"r²SCAN": {"equal_mean_free_paths": {"field along a": -3.94, "field along c": -15.1, "mean": -7.67}, "equal_relaxation_times": {"field along a": -8.03, "field along c": -10.7, "mean": -8.91}}}, "largest_change_of_a_component_with_finer_meshes_and_sheets_in_r²SCAN": {"equal_mean_free_paths": {"1e-10_m3_C": 0.038, "percent_of_the_largest_component": 0.3}, "equal_relaxation_times": {"1e-10_m3_C": 0.042, "percent_of_the_largest_component": 0.4}}}, "copper_calculated_likewise": {"Hall_coefficient_at_295_K_1e-10_m3_C": {"with_the_phonons'_scattering": {"r²SCAN": -0.399, "PBEsol": -0.389, "RPBE": -0.477}, "equal_mean_free_paths": {"r²SCAN": -0.357, "PBEsol": -0.358, "LAK": -0.35, "HSE06": -0.375}, "equal_relaxation_times": {"r²SCAN": -0.452, "PBEsol": -0.453, "LAK": -0.444, "HSE06": -0.472}}, "transverse_magnetoresistance_at_100_T_nm_percent": {"r²SCAN": 0.027, "PBEsol": 0.027, "LAK": 0.027, "HSE06": 0.028}}, "structure_in_r²SCAN": {"conventional_cell": {"lengths_A": [7.8877, 7.8877, 5.8337], "angles_deg": [90.0, 90.0, 120.0]}, "primitive_vectors_A": [[7.8877, 0.0, 0.0], [-3.9438, 6.8309, 0.0], [0.0, 0.0, 5.8337]], "fractional_sites": [["Sc", 0.3333, 0.6667, 0.0], ["Sc", 0.6667, 0.3333, 0.5], ["Sc", 0.6667, 0.3333, 0.0], ["Sc", 0.3333, 0.6667, 0.5], ["Sc", 0.2424, 0.0, 0.25], ["Sc", 0.0, 0.2424, 0.25], ["Sc", 0.7576, 0.7576, 0.25], ["Sc", 0.7576, 0.0, 0.75], ["Sc", 0.0, 0.7576, 0.75], ["Sc", 0.2424, 0.2424, 0.75], ["Si", 0.6058, 0.0, 0.25], ["Si", 0.0, 0.6058, 0.25], ["Si", 0.3942, 0.3942, 0.25], ["Si", 0.3942, 0.0, 0.75], ["Si", 0.0, 0.3942, 0.75], ["Si", 0.6058, 0.6058, 0.75]]}, "notes_on_the_results": {"doubts": ["In HSE06 the program warned of a possible lower state, with a gap or unpaired spins, though true metals can get that warning too. None was searched for."]}, "run_times": ["r²SCAN relaxation of the crystal, with a search for lower electronic states, in our DFT code (16 atoms): 605 s on 32 vCPUs (Intel Xeon).", "r²SCAN Fermi sheets at 295 K, with their orbits in a magnetic field, in our DFT code, in which at least one calculation stopped for want of memory: 147 s on 16 vCPUs (AMD EPYC).", "r²SCAN Fermi sheets at 295 K, with their orbits in a magnetic field, in our DFT code (16 atoms): 88 s on 16 vCPUs (Intel Xeon).", "r²SCAN Fermi sheets at 0 K, with their orbits in a magnetic field, in our DFT code, 2 runs (16 atoms): 27 to 113 s each on 16 vCPUs (Intel Xeon).", "PBEsol Fermi sheets at 295 K, with their orbits in a magnetic field, in our DFT code, in which at least one calculation stopped for want of memory: 125 s on 16 vCPUs (Intel Xeon).", "PBEsol Fermi sheets at 295 K, with their orbits in a magnetic field, in our DFT code (16 atoms): 94 s on 16 vCPUs (AMD EPYC).", "LAK Fermi sheets at 295 K, with their orbits in a magnetic field, in our DFT code, in which at least one calculation stopped for want of memory: 170 s on 16 vCPUs (Intel Xeon).", "LAK Fermi sheets at 295 K, with their orbits in a magnetic field, in our DFT code (16 atoms): 111 s on 16 vCPUs (AMD EPYC).", "HSE06 Fermi sheets at 295 K, with their orbits in a magnetic field, in our DFT code, in which at least one calculation stopped for want of memory: 80 s on 16 vCPUs (AMD EPYC 9R45).", "HSE06 Fermi sheets at 295 K, with their orbits in a magnetic field, in our DFT code (16 atoms): 80 s on 16 vCPUs (Intel Xeon).", "r²SCAN Fermi sheets at 295 K, for the sum over their triangles, in our DFT code (16 atoms): 287 s on 16 vCPUs (Intel Xeon).", "PBEsol Fermi sheets at 295 K, for the sum over their triangles, in our DFT code, 2 runs (16 atoms): 51 to 450 s each on 16 vCPUs (AMD EPYC, Intel Xeon).", "LAK Fermi sheets at 295 K, for the sum over their triangles, in our DFT code (16 atoms): 49 s on 16 vCPUs (Intel Xeon).", "LAK Fermi sheets at 295 K, for the sum over their triangles, in our DFT code, in which at least one calculation stopped for want of memory (16 atoms): 304 s on 16 vCPUs (Intel Xeon).", "LAK Fermi sheets at 295 K, for the sum over their triangles, in our DFT code (16 atoms): 206 s on 32 vCPUs (Intel Xeon).", "HSE06 Fermi sheets at 295 K, for the sum over their triangles, in our DFT code (16 atoms): 81 s on 16 vCPUs (Intel Xeon)."]}